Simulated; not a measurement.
{"series": "Al(CH3CH(CH2)CH3)2* + Ti(N(CH3)2)2Cl2* → Al(CH3CH(CH2)CH3)2Cl* + Ti(N(CH3)2)2Cl* (CH3CH(CH2)CH3 is isobutyl, C4H9), on the clean faces of conductors", "what_changes": "the face", "about": "These values are gathered from the members' own records, and the series may have further members that aren't given here. A pair of members is compared in the methods that have both. The methods disagree on it if two put it in opposite orders, each by more than any stated margin, and it's otherwise too close to tell if one is within that margin. Signs are counted likewise. A percentage is null where the mean size is within the margin. Agreement between methods doesn't show that they're right.", "quantities": [{"quantity": "the reaction's energy, in eV", "methods_and_checks": ["Plane-wave PAW DFT. rev-vdW-DF2 made the structures and vibrations, from starts that learned potentials proposed, and r²SCAN+rVV10, optB88-vdW and RPBE are single points on those structures. optB88-vdW is close kin to rev-vdW-DF2, so their agreement shows little, and RPBE has no dispersion, so it binds large fragments too weakly. A star marks what is adsorbed. Each fragment is alone in its cell on a clean face, where a film that grows is crowded and rough. Energies are electronic, with no zero-point energy unless they say so. Against 9 binding energies of H, O and small molecules on Ru, Rh and Ir, derived from measurements, the mean absolute error was 0.33 eV (29% of the mean size) in rev-vdW-DF2, 0.49 (43%) in r²SCAN+rVV10, 0.33 (29%) in optB88-vdW and 0.29 (25%) in RPBE. In rev-vdW-DF2, all of them were too strong. RPBE's error is mostly that of NH₃ and two alkanes, which it binds too weakly or not at all. In rev-vdW-DF2, 7 differences between them of over 0.2 eV (0.61 on average) were 25% off, and 100% had the right sign. So rev-vdW-DF2 missed our pass mark (0.2 eV and 25%, with differences under 50% off and 85% right in sign). Trends between faces are barely tested. No measured case had a halogen, a precursor or a large ligand, or was on Mo or a compound. In all 26 whole reactions that were checked against tabulated enthalpies (of metal halides, carbonyls and RuO₄), all four methods put the way from the gaseous precursor to the film too far uphill, by a mean 1.6 to 1.9 eV a molecule (47% to 57% of the mean size). Their spread doesn't show this error, and how it's shared among the steps is unknown."], "members": [{"member": "Al₃Ti(110)", "rev-vdW-DF2": 0.06, "r²SCAN+rVV10": 0.01, "optB88-vdW": 0.08, "RPBE": 0.03}, {"member": "γ-TiAl(110)", "rev-vdW-DF2": 0.1, "r²SCAN+rVV10": 0.09, "optB88-vdW": 0.09, "RPBE": -0.07}], "agreement": {"margin": 0.05, "all methods but RPBE": {"on_each_member's_sign": {"agree": 1, "disagree": 0, "too_close_to_tell": 1}, "on_each_pair's_order": {"agree": 0, "disagree": 0, "too_close_to_tell": 1}}, "all methods": {"on_each_member's_sign": {"agree": 0, "disagree": 1, "too_close_to_tell": 1}, "on_each_pair's_order": {"agree": 0, "disagree": 1}}, "r²SCAN+rVV10 against rev-vdW-DF2": {"on_each_member's_sign": {"agree": 1, "disagree": 0, "too_close_to_tell": 1}, "on_each_pair's_order": {"agree": 0, "disagree": 0, "too_close_to_tell": 1}, "mean_difference": -0.03, "mean_absolute_difference_as_percent_of_the_mean_size": 37.5, "mean_absolute_difference_in_changes_between_members_as_percent_of_their_mean_size": null}, "optB88-vdW against rev-vdW-DF2": {"on_each_member's_sign": {"agree": 2, "disagree": 0}, "on_each_pair's_order": {"agree": 0, "disagree": 0, "too_close_to_tell": 1}, "mean_difference": 0.005, "mean_absolute_difference_as_percent_of_the_mean_size": 18.8, "mean_absolute_difference_in_changes_between_members_as_percent_of_their_mean_size": null}, "RPBE against rev-vdW-DF2": {"on_each_member's_sign": {"agree": 0, "disagree": 1, "too_close_to_tell": 1}, "on_each_pair's_order": {"agree": 0, "disagree": 0, "too_close_to_tell": 1}, "mean_difference": -0.1, "mean_absolute_difference_as_percent_of_the_mean_size": 125.0, "mean_absolute_difference_in_changes_between_members_as_percent_of_their_mean_size": null}}}, {"quantity": "the barrier, as the rise from the reactants to the highest of them, the top and the products, in eV", "methods_and_checks": ["Plane-wave PAW DFT. rev-vdW-DF2 made the structures and vibrations, from starts that learned potentials proposed, and r²SCAN+rVV10, optB88-vdW and RPBE are single points on those structures. optB88-vdW is close kin to rev-vdW-DF2, so their agreement shows little, and RPBE has no dispersion, so it binds large fragments too weakly. A star marks what is adsorbed. Each fragment is alone in its cell on a clean face, where a film that grows is crowded and rough. Energies are electronic, with no zero-point energy unless they say so. Against 15 barriers of small molecules on Ru, Rh, Ir and NiAl, derived from measurements (three are those of functionals that match molecular beams, one of them RPBE), the mean absolute error was 0.41 eV (46% of the mean size) in rev-vdW-DF2, 0.50 (55%) in r²SCAN+rVV10, 0.35 (39%) in optB88-vdW and 0.16 (18%) in RPBE. On average rev-vdW-DF2 put the 7 from the gas 0.56 eV (77%) too low, the 5 splittings on the surface 0.29 eV (31%) too low and the 3 recombinations 0.28 eV (22%) too high. In rev-vdW-DF2, 29 differences between them of over 0.2 eV (0.87 on average) were 58% off, and 86% had the right sign. So rev-vdW-DF2 missed our pass mark (0.2 eV and 25%, with differences under 50% off and 85% right in sign). RPBE met it. Trends between faces are barely tested. No measured case had a halogen, a precursor or a large ligand, or was on Mo or a silicide. In all 26 whole reactions that were checked against tabulated enthalpies (of metal halides, carbonyls and RuO₄), all four methods put the way from the gaseous precursor to the film too far uphill, by a mean 1.6 to 1.9 eV a molecule (47% to 57% of the mean size). Their spread doesn't show this error, and how it's shared among the steps is unknown."], "members": [{"member": "Al₃Ti(110)", "note": "On the lowest proposed path DFT couldn't converge this step's saddle, so the barrier is only an estimate, which may be too high or too low. The top has a moment in r²SCAN+rVV10 that differs from rev-vdW-DF2's by over 2 μB, so that energy may include the slab's own magnetism. ", "r²SCAN+rVV10": 0.73, "optB88-vdW": 0.69, "RPBE": 0.93}, {"member": "γ-TiAl(110)", "rev-vdW-DF2": 0.56, "r²SCAN+rVV10": 0.61, "optB88-vdW": 0.5, "RPBE": 0.64}]}]}